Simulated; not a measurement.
{"formula": "LaCe2YS4", "space_group": "P2/m", "property": "electric field gradients and quadrupole couplings", "method": {"name": "r²SCAN", "program": "dft", "known_error": "In our tests on 74 crystals, none a known magnet or with a U, 83 quadrupole couplings lay typically 10% from the measured ones, but small ones can be far off, and in four salts with nearly degenerate d orbitals Fe's Mössbauer splittings were mostly 1.6 to 3 times too large."}, "notes": ["The gradients are for atoms at rest. Vzz is the tensor's principal value of largest size. A coupling is the size of eQVzz/h, for the isotope's tabulated quadrupole moment Q (Stone, IAEA, INDC(NDS)-0833, 2021). A site's number counts its element's sites in the structure's order.", "Spin–orbit coupling is left out, which can move the gradients at and beside Ce. In our tests it moved some heavy elements' by next to nothing, and Bi's in Bi₂Se₃ by over half.", "The gradients are those of the magnetic state, whose order, uneven filling of the orbitals or slight distortion can give a site a gradient or an asymmetry that the structure's symmetry forbids. Where it makes a site's atoms differ, the largest is given. An NQR line leaves out the hyperfine field of that order, which would split it.", "The remaining notes are on the crystal's structure and ground state.", "r²SCAN leaves the 4f electron of trivalent Ce at the Fermi level, which can make an insulator a metal. A partly filled 4f shell has several states in r²SCAN, and a calculation can end in one that is up to 0.1 eV per atom above the lowest.", "r²SCAN can give a metal moments that are too large, or that the real one lacks, and can choose the wrong order."], "caution": "Some of these results are doubtful; see the notes after them.", "structure": {"cell": {"a": 7.063, "b": 4.062, "c": 7.05, "beta": 109.32}, "sites": [["La", "1a", 0, 0, 0], ["Ce", "1f", 0, 0.5, 0.5], ["Ce", "1g", 0.5, 0, 0.5], ["Y", "1e", 0.5, 0.5, 0], ["S", "2m", 0.2633, 0, 0.7601], ["S", "2n", 0.2597, 0.5, 0.2473]], "relaxed_in": "r²SCAN", "starting_structure": "a calculated one from the Alexandria database"}, "values": {"sites": {"La": {"Vzz_1e21_V_per_m2": -1.67, "asymmetry": 0.57, "Vzz_axis": "at 50° to its shortest bond (to S)", "isotope": "139La", "quadrupole_coupling_size_MHz": 8.33, "highest_NQR_line_MHz": 1.72}, "Ce1": {"Vzz_1e21_V_per_m2": null}, "Ce2": {"Vzz_1e21_V_per_m2": null}, "Y": {"Vzz_1e21_V_per_m2": 0.52, "asymmetry": 0.65}, "S1": {"Vzz_1e21_V_per_m2": -1.82, "asymmetry": 0.12, "isotope": "33S", "quadrupole_coupling_size_MHz": 3.05, "highest_NQR_line_MHz": 1.53}, "S2": {"Vzz_1e21_V_per_m2": 1.77, "asymmetry": 0.08, "isotope": "33S", "quadrupole_coupling_size_MHz": 2.98, "highest_NQR_line_MHz": 1.49}}}, "ground_state": {"method": "r²SCAN", "program": "dft", "energy_above_hull_meV_per_atom": 12, "magnetic_order": "antiferromagnetic"}, "notes_on_the_results": {"notes": ["In 10²¹ V/m², Vzz comes out as −0.8 (asymmetry 0.74) at Ce1 and +1.06 (asymmetry 0.24) at Ce2. That isn't given as a value, since the f shell may be partly filled, and this calculation can't be relied on for which of its orbitals are filled.", "At Y, S1 and S2, a coarser mesh of k-points may change the gradient by up to a quarter, or by 0.04 × 10²¹ V/m² where it is small."]}, "run_times": {"this_property": ["r²SCAN single point with electric field gradients, with its SCF unconverged, 2 runs (16 atoms, 8×8×8 k-mesh, spin-polarised): 5.4 to 9.4 min each on 16 vCPUs (AMD EPYC).", "r²SCAN single point with electric field gradients (16 atoms, 8×8×8 k-mesh, spin-polarised): 32 min on 32 vCPUs (AMD EPYC).", "r²SCAN single point with electric field gradients (16 atoms, 6×6×6 k-mesh, spin-polarised): 19 min on 16 vCPUs (AMD EPYC).", "Together these used 26 vCPU-hours."]}}